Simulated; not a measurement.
{"reaction": "[CrCl₅(H₂O)]²⁻ + Cl⁻ ⇌ [CrCl₆]³⁻ + H₂O", "what": "Binding of Cl⁻, to give Cr(III) with 6 × chloride, at a net charge of −3", "ligand": {"name": "chloride", "as_a_neutral_molecule": "HCl", "SMILES_without_its_movable_protons,_and_with_its_donors_numbered": "[Cl-:1]"}, "about": "An equilibrium in water at 25 °C and infinite dilution, of the sort that decides what wet etches, cleans and polishes dissolve and keep in solution. A complex here has one central atom, and is given in its lowest form found, with whatever number of bound waters that has. Ions and ligands are crossed to fill series, so many of these species would really precipitate, polymerise or react further, or form too slowly to be seen, and none of that is considered.", "series": ["Binding of Cl⁻, to give M(III) with 6 × chloride, at a net charge of −3", "Binding of L, with a charge of −1, to give Cr(III) with 6 × L, at a net charge of −3", "Binding of Cl⁻, to give Cr(III) with n × chloride, at a net charge of +3 − n"], "method": {"solvent": "There are two models of the water, both inside a continuum. The fuller one gives each solute 12 explicit outer waters, beyond any that are bound to its centre. The other has no outer waters. The continuum has no hydrogen bonds, and hydrates small or highly charged ions too weakly, so without outer waters a reaction that neutralises charge is often too favourable by many powers of ten.", "structures": "The learned potential OrbMol-v2, with a cheap continuum and corrections from DFT, searched the number of bound waters, the donors, the protons' places, the shape and the conformation. The lowest forms were then relaxed in B3LYP-D4 by PySCF, in C-PCM water with SMD's radii, with def2-SVP on H to F, def2-TZVP on heavier atoms (less the main groups' f functions), and diffuse functions on N, chalcogens and halogens. They were ranked by their free energy in ωB97M-V, the main method, less 8 kJ/mol for each bound water, which is our estimate of its gain from outer waters. The lowest was given outer waters, as were any close second and any likely form with one or two more bound waters, which may last only among outer ones. The lowest of those was then taken, by that method and the potential's vibrations, or by DFT's own where those were in doubt. It's used in every method. The model with no outer waters uses the form from which that cluster was begun, which needn't be its own lowest. Except under its clusters, a species is described below as it is with no outer waters.", "outer_waters": "The learned potential searched about 250 arrangements of the outer waters on that form, and B3LYP-D4 relaxed the whole of the likeliest cluster in which the solute keeps its protons and ligands. Its vibrations are from one-sided differences of DFT's forces, less the potential's estimate of their anharmonic error. A solute X has the chemical potential of X(H₂O)₁₂, less that of (H₂O)₁₂ at a twelfth of the liquid's concentration. One minimum so stands for the liquid's many arrangements. Bound waters may come off as it relaxes, which leaves more than 12 outer ones, and those further ones are subtracted at water's own chemical potential. The solute's conformation isn't searched again among the waters, so it may keep an inner hydrogen bond that they would really open. A free ligand, or an ion with only water's ligands, usually has the mean of two or three independent searches. Any CCSD(T) value with outer waters is ωB97M-V's, plus what CCSD(T) changes in the reaction without them, in which each proton is for this counted as H₃O⁺ less H₂O. There is none if a species has another form among the waters.", "free_energies": "All methods share the terms for nuclear motion: a rigid rotor with B3LYP-D4's unscaled harmonic vibrations, from differences of its forces, with Grimme's free-rotor entropy for modes under about 100 cm⁻¹. Small imaginary wavenumbers, which waters' nearly free turns often give, count as real. The terms include the spin's multiplicity and the symmetry number, which for a complex and its clusters is that of its donors on the nearest ideal polyhedron, halved if it's chiral and its ligand isn't. A linear complex has the whole molecule's, if that is larger. Other forms, conformers and orbital degeneracy aren't counted. Solutes are at 1 mol/L, and water is the pure liquid.", "stand_ins": "So it searched again, with a closed-shell element standing in for the centre, for the forms and outer waters of [CrCl₅(H₂O)]²⁻, and for the forms and outer waters of [CrCl₆]³⁻. DFT relaxed both results with the real element, and the second was taken if it was clearly lower or a new form.", "energies": "Final energies are single points by PySCF, in the def2-TZVPD basis with density fitting, in SMD's continuum of water at 25 °C, with SMD18's radii for Br and I and at least 2 Å for each metal. Elements past Kr have def2's scalar-relativistic core potentials, and there is no other relativity, no spin–orbit coupling and no counterpoise correction. The second continuum is C-PCM, with 1.2 times the van der Waals radii (1.32 Å for H, and at least 2.4 Å for metals) and no surface tensions. The values in a vacuum are on the same structures. There most ions with two or more negative charges don't bind their last electrons, which only the basis holds in. Open shells are unrestricted. Several fillings of the centre's open shell were tried where its levels lie close.", "water": "With outer waters, a water molecule's chemical potential is the step from (H₂O)₁₂ to (H₂O)₁₃, by the means of about 16 searches of each. Without them, it's that of one molecule in the continuum, at 55.34 mol/L.", "properties": "Charges, spins and Wiberg's bond orders are of ωB97M-V's orbitals in SMD, in intrinsic atomic orbitals that are built on the free atoms' Hartree–Fock orbitals. The frontier levels are that calculation's too, where the lowest empty one is often a diffuse state, and the dipole is about the centre of mass.", "tests": "Of 464 species that were searched again with twice the starts, 13 came out over 14 kJ/mol lower with outer waters, which is 2.5 powers of ten in a constant, and 13 as much higher. The largest fall was 25 kJ/mol. Of 925 searches of outer waters on ions that had several, 1 ended over 25 kJ/mol above their middle one, or the lower of two. Such a stray is left out, but wouldn't be noticed in a complex with a ligand, which nearly always has only one. In 189 reactions with no outer waters, ωB97M-V/def2-QZVPPD was 2.9 kJ/mol from the main method on average (4.2% of their free energies' mean size). In 189 reactions with no outer waters, ωB97M-V by Psi4 was 0.9 kJ/mol from the main method on average (1.3% of their free energies' mean size).", "runs": "The runs below include those on rival forms, whose warnings needn't apply to the forms that are used."}, "results": [{"model": "with 12 outer waters", "equation": "[CrCl₅(H₂O)]²⁻ + Cl⁻ ⇌ [CrCl₆]³⁻ + H₂O", "known_error": "Against 553 binding constants that were measured, or follow from measured constants, ωB97M-V's values with 12 outer waters were 2.5 powers of ten off on average (50% of their mean size), with a mean error of +1.8. The other methods' average misses were: PBE0-D3(BJ) 3.3, r²SCAN-D4 2.9, CCSD(T) 2.5 (on 131). Between like-charged cases that differ only in the ion or the ligand, the 2741 changes were off by 67% of their measured mean size, and 92% of the 1754 of a power of ten or more had the right sign. Within one oxidation state, the 2708 changes were off by 67% of their measured mean size, and 92% of the 1736 of a power of ten or more had the right sign. The check of ωB97M-V, whose marks were 2 powers of ten, 50% and 85%, was missed. For the 270 with a ligand that we class, like this one, as binding by one donor, the mean error was +0.3, with a standard deviation of 1.9. For the 16 with this ion, the mean error was +0.8, with a standard deviation of 3.0. For the 39 with this ligand, the mean error was −1.0, with a standard deviation of 2.0. Too few have this case's charges to give an error for those.", "scatter": "Independent searches of one solute's outer waters scatter by about 6 kJ/mol, which here is a standard deviation of about 1.5 in the value.", "log₁₀ K of binding": {"ωB97M-V": -7.0, "PBE0-D3(BJ)": -6.5, "r²SCAN-D4": -8.0}, "agreement": "The 3 methods agree in sign, and span 1.5, or 21% of ωB97M-V's value. They share the structures and the model of the water, whose errors aren't in that spread."}, {"model": "with no outer waters", "equation": "[CrCl₅(H₂O)]²⁻ + Cl⁻ ⇌ [CrCl₆]³⁻ + H₂O", "known_error": "Against 553 binding constants that were measured, or follow from measured constants, ωB97M-V's values with no outer waters were 9.3 powers of ten off on average (185% of their mean size), with a mean error of +9.3. The other methods' average misses were: PBE0-D3(BJ) 10.0, r²SCAN-D4 10.1, LC-ωPBE-D3(BJ) 10.4, CCSD(T) 9.1 (on 188). Between like-charged cases that differ only in the ion or the ligand, the 2741 changes were off by 121% of their measured mean size, and 93% of the 1754 of a power of ten or more had the right sign. Within one oxidation state, the 2708 changes were off by 120% of their measured mean size, and 93% of the 1736 of a power of ten or more had the right sign. The check of ωB97M-V, whose marks were 2 powers of ten, 50% and 85%, was missed. For the 270 with a ligand that we class, like this one, as binding by one donor, the mean error was +6.9, with a standard deviation of 5.1. For the 16 with this ion, the mean error was +14.1, with a standard deviation of 9.2. For the 39 with this ligand, the mean error was +8.3, with a standard deviation of 4.2. Too few have this case's charges to give an error for those.", "log₁₀ K of binding": {"ωB97M-V": -4.3, "PBE0-D3(BJ)": -4.4, "r²SCAN-D4": -4.6, "LC-ωPBE-D3(BJ)": -4.4}, "agreement": "The 4 methods agree in sign, and span 0.3, or 7% of ωB97M-V's value. They share the structures and the model of the water, whose errors aren't in that spread.", "in_another_continuum": {"ωB97M-V in C-PCM": -2.8}}], "free_energy's_parts_kJ_per_mol": {"ωB97M-V energy in a vacuum": 559.8, "ωB97M-V SMD solvation": -532.6, "B3LYP-D4 nuclear motion, with spin and symmetry": -2.8, "total with no outer waters": 24.3, "ωB97M-V change to the model with outer waters": 15.6, "total with 12 outer waters": 39.9}, "species": [{"species": "[CrCl₅(H₂O)]²⁻", "spin": "quartet", "spins_tried": ["quartet"], "ωB97M-V_⟨S²⟩": 3.795, "coordination_number": 6, "shape": "octahedral", "opposite_each_other": ["Cl and Cl", "Cl and Cl", "Cl and H₂O"], "bonds_to_the_centre": [{"donor": "Cl", "B3LYP-D4_lengths_Å": [2.341, 2.383, 2.385, 2.405, 2.406], "ωB97M-V_bond_orders": [0.56, 0.49, 0.49, 0.46, 0.46]}, {"donor": "H₂O", "B3LYP-D4_lengths_Å": [2.129], "ωB97M-V_bond_orders": [0.24]}], "ωB97M-V_charges_e": {"Cr": 1.21, "Cl, on average": -0.67, "H₂O": 0.12}, "ωB97M-V_spin_on_the_centre": 3.01, "most_positive_proton": {"on": "O", "ωB97M-V_charge_e": 0.42, "B3LYP-D4_bond_length_Å": 0.974}, "ωB97M-V_levels_eV": {"highest filled": -8.892, "lowest empty": 0.014}, "ωB97M-V_dipole_D": 7.17, "ωB97M-V_SMD_solvation_energy_kJ_per_mol": -722.8, "B3LYP-D4_zero_point_energy_kJ_per_mol": 80.2, "symmetry_number": 4, "searched": {"relaxations by the learned potential": 704, "constitutions ranked by DFT": 14, "forms that DFT began to relax": 11}, "its_clusters_with_outer_waters": [{"hydrogen_bonds_given_to_the_outer_waters": 2, "hydrogen_bonds_taken_from_them": 9, "ωB97M-V_charge_on_them_e": -0.3, "B3LYP-D4_bonds_to_the_centre_Å": {"Cl": [2.36, 2.372, 2.391, 2.402, 2.445], "H₂O": [2.021]}, "ωB97M-V_chemical_potential_less_that_with_no_outer_waters_kJ_per_mol": -26.4}]}, {"species": "Cl⁻", "spin": "singlet", "ωB97M-V_most_negative_donor's_charge_e": -1.0, "ωB97M-V_levels_eV": {"highest filled": -8.9, "lowest empty": 2.17}, "ωB97M-V_dipole_D": 0.0, "ωB97M-V_SMD_solvation_energy_kJ_per_mol": -269.7, "B3LYP-D4_zero_point_energy_kJ_per_mol": 0.0, "symmetry_number": 1, "its_clusters_with_outer_waters": [{"hydrogen_bonds_given_to_the_outer_waters": 0, "hydrogen_bonds_taken_from_them": 4, "ωB97M-V_charge_on_them_e": -0.25, "ωB97M-V_chemical_potential_less_that_with_no_outer_waters_kJ_per_mol": -32.2}, {"hydrogen_bonds_given_to_the_outer_waters": 0, "hydrogen_bonds_taken_from_them": 4, "ωB97M-V_charge_on_them_e": -0.27, "ωB97M-V_chemical_potential_less_that_with_no_outer_waters_kJ_per_mol": -30.5}, {"hydrogen_bonds_given_to_the_outer_waters": 0, "hydrogen_bonds_taken_from_them": 4, "ωB97M-V_charge_on_them_e": -0.26, "ωB97M-V_chemical_potential_less_that_with_no_outer_waters_kJ_per_mol": -31.9}]}, {"species": "[CrCl₆]³⁻", "spin": "quartet", "spins_tried": ["quartet"], "ωB97M-V_⟨S²⟩": 3.802, "coordination_number": 6, "shape": "octahedral", "bonds_to_the_centre": [{"donor": "Cl", "B3LYP-D4_lengths_Å": [2.421, 2.421, 2.422, 2.422, 2.422, 2.422], "ωB97M-V_bond_orders": [0.45, 0.45, 0.45, 0.45, 0.45, 0.45]}], "ωB97M-V_charges_e": {"Cr": 1.18, "Cl, on average": -0.7}, "ωB97M-V_spin_on_the_centre": 3.05, "ωB97M-V_levels_eV": {"highest filled": -8.604, "lowest empty": 0.259}, "ωB97M-V_dipole_D": 0.01, "ωB97M-V_SMD_solvation_energy_kJ_per_mol": -1494.3, "B3LYP-D4_zero_point_energy_kJ_per_mol": 15.8, "B3LYP-D4_symmetric_stretch_of_the_bonds_to_the_centre_cm⁻¹": 249, "symmetry_number": 24, "searched": {"relaxations by the learned potential": 704, "constitutions ranked by DFT": 4, "forms that DFT began to relax": 3}, "B3LYP-D4_harmonic_wavenumbers_cm⁻¹": "97 101 105 139 143 143 163 166 166 184 186 249 264 264 264", "B3LYP-D4_atoms_Å": "Cr 0.000 0.000 0.000; Cl -0.797 -1.314 -1.871; Cl -1.204 -1.447 1.523; Cl 0.798 1.315 1.871; Cl 1.204 1.447 -1.523; Cl 1.946 -1.431 0.172; Cl -1.946 1.431 -0.171", "its_clusters_with_outer_waters": [{"hydrogen_bonds_given_to_the_outer_waters": 0, "hydrogen_bonds_taken_from_them": 13, "ωB97M-V_charge_on_them_e": -0.66, "B3LYP-D4_bonds_to_the_centre_Å": {"Cl": [2.384, 2.398, 2.406, 2.406, 2.418, 2.428]}, "ωB97M-V_chemical_potential_less_that_with_no_outer_waters_kJ_per_mol": -51.4}], "the_first_cluster's_B3LYP-D4_atoms_Å": "Cr 0.000 0.000 0.000; Cl -0.359 -1.600 -1.750; Cl -1.541 -1.220 1.389; Cl 0.276 1.624 1.783; Cl 1.613 1.175 -1.367; Cl 1.767 -1.356 0.852; Cl -1.711 1.422 -0.914; O -3.565 -1.855 -2.094; H -2.603 -1.806 -1.907; H -3.997 -1.606 -1.238; O -4.565 -1.178 0.369; H -4.683 -0.204 0.467; H -3.676 -1.316 0.757; O 0.385 2.058 -4.243; H 0.730 1.866 -3.350; H -0.141 1.253 -4.456; O 4.184 1.914 0.459; H 3.452 1.632 -0.126; H 3.945 1.515 1.327; O -3.484 0.532 -3.490; H -3.661 -0.345 -3.074; H -2.984 0.991 -2.787; O -2.754 1.214 3.038; H -1.998 1.800 2.860; H -2.444 0.369 2.645; O 3.186 0.700 2.783; H 2.880 -0.078 2.268; H 2.376 1.245 2.797; O -4.408 1.590 0.788; H -3.640 1.618 0.180; H -3.970 1.539 1.667; O 0.744 4.084 -0.195; H 0.459 3.500 0.537; H 0.967 3.428 -0.882; O -4.249 -4.389 -2.936; H -4.002 -3.478 -2.644; H -4.281 -4.336 -3.902; O 3.396 4.606 0.676; H 2.464 4.514 0.381; H 3.739 3.685 0.628; O -1.074 -0.289 -4.619; H -0.749 -0.718 -3.801; H -1.976 0.013 -4.359"}], "run_times": ["a search by a learned potential (OrbMol-v2, with a cheap continuum), with single points by B3LYP-D4 in C-PCM water in PySCF, 3 runs (3 to 12 atoms): 18 to 114 s each on 8 vCPUs (AMD EPYC).", "relaxation of the likeliest forms by B3LYP-D4 in C-PCM water, in PySCF, 5 runs (6 to 9 atoms): 89 to 443 s each on 8 vCPUs (AMD EPYC, Intel Xeon).", "a search by a learned potential (OrbMol-v2, with a cheap continuum), with single points and forces by B3LYP-D4 in C-PCM water in PySCF, 2 runs (7 to 12 atoms): 63 to 126 s each on 8 vCPUs (AMD EPYC).", "a search by a learned potential (OrbMol-v2, with a cheap continuum and a closed-shell stand-in for the centre), with single points and forces by B3LYP-D4 in C-PCM water in PySCF, 4 runs (7 to 12 atoms): 78 to 183 s each on 8 vCPUs (AMD EPYC).", "relaxation of the likeliest forms by B3LYP-D4 in C-PCM water, in PySCF (3 atoms): 17 s on 4 vCPUs (AMD EPYC).", "vibrations by B3LYP-D4 in C-PCM water, in PySCF (3 atoms): 5 s on 4 vCPUs (AMD EPYC).", "def2-TZVPD single points in PySCF, in four functionals in SMD water, and in ωB97M-V also in C-PCM and a vacuum, 7 runs (1 to 9 atoms): 9 to 352 s each on 4 vCPUs (AMD EPYC).", "vibrations by B3LYP-D4 in C-PCM water, in PySCF, 2 runs (7 to 9 atoms): 96 to 188 s each on 16 vCPUs (AMD EPYC).", "a search of outer waters by a learned potential (OrbMol-v2, with a cheap continuum), 5 runs (37 to 45 atoms): 419 to 617 s each on 32 vCPUs (AMD EPYC).", "relaxation with outer waters by B3LYP-D4 in C-PCM water, in PySCF, 7 runs (37 to 45 atoms): 310 to 1,530 s each on 16 vCPUs (AMD EPYC, Intel Xeon).", "a search of outer waters by a learned potential (OrbMol-v2, with a cheap continuum), with a closed-shell stand-in for the centre, 2 runs (43 to 45 atoms): 638 to 1,041 s each on 32 vCPUs (AMD EPYC, Intel Xeon).", "vibrations with outer waters by B3LYP-D4 in C-PCM water, in PySCF, 9 runs (37 to 45 atoms): 642 to 2,060 s each on 32 vCPUs (AMD EPYC, Intel Xeon).", "def2-TZVPD single points in PySCF, in three functionals in SMD water, 2 runs (43 to 45 atoms): 1,254 to 1,282 s each on 16 vCPUs (AMD EPYC).", "single point by B3LYP-D4 in C-PCM water, in PySCF (1 atoms): 11 s on 4 vCPUs (AMD EPYC).", "def2-TZVPD single points in PySCF, in three functionals in SMD water, 3 runs (37 atoms): 535 to 639 s each on 8 vCPUs (AMD EPYC, Intel Xeon)."]}